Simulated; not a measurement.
{"formula": "SrCa5O6", "space_group": "C2/m", "property": "point defect", "of": {"defect": "interstitial H"}, "method": {"name": "DD-RSH-CAM supercell at one k-point, with the atoms held where r²SCAN left them after a search in PBEsol, and corrected for its size", "program": "VASP 6.6.1, with our DFT code for the band gap and the permittivities, and pydefect 0.10.1 for the correction", "known_error": "Hydrogen's levels were 0.13 eV from measured ones on average in eight semiconductors, though in wide gaps it came out deep where a shallow state is also seen."}, "notes": ["Charges from +1 to −1 were calculated, in a supercell of 60 atoms whose images lie 9.7 Å apart. There, at one mean-value k-point, away from Γ, VASP relaxed twelve defect structures with PBEsol, and then, with r²SCAN, the best at each charge that the defect held. A relaxation stops, often at its first step in the second functional, once it is predicted to gain under 4 meV more in the first or 8 meV in the second, and that gain is counted. One that runs out of steps may have up to 50 meV left. The size correction (after Kumagai and Oba) uses a static permittivity of 15.3 to 15.6 by axis.", "VASP then ran DD-RSH-CAM on four of the defect's structures and on the perfect cell, with the atoms held. Those are the states that were stable in r²SCAN or might become so, and the hybrid hasn't tested any other charge. The valence-band top is the perfect cell's highest level, moved by r²SCAN's step from its k-point to the true top, and the gap of 6.9 eV is DD-RSH-CAM's by our DFT code. DD-RSH-CAM's share of exact exchange falls from 100% at short range to 28% at long range, which is the inverse of the crystal's electronic permittivity, and is half way between at 0.3 Å.", "Only its likeliest places were calculated, so a lower one may have been missed. Only the nearest neighbours are listed, so longer bonds may be left out.", "In our tests on nine oxides of Zn, Cd or main-group metals, DD-RSH-CAM's gap was always wider than the measured one, by 0.7 eV on average. So this gap may be too wide, and levels may lie nearer one edge or both than is given.", "The remaining notes are on the crystal's structure and ground state.", "The gap in r²SCAN is typically 20 to 30% too narrow, by our tests."], "structure": {"cell": {"a": 5.954, "b": 10.314, "c": 5.949, "beta": 109.48}, "sites": [["Sr", "2a", 0, 0, 0], ["Ca", "2d", 0, 0.5, 0.5], ["Ca", "4g", 0, 0.3334, 0], ["Ca", "4h", 0, 0.1683, 0.5], ["O", "4i", 0.2582, 0, 0.7435], ["O", "8j", 0.2433, 0.3281, 0.7462]], "relaxed_in": "r²SCAN", "starting_structure": "a calculated one from the Alexandria database"}, "values": {"host_band_gap_eV": 6.92, "stable_charges": [1, -1], "transition_levels": [{"charges": "+1/-1", "above_valence_band_eV": 4.83, "below_conduction_band_eV": 2.08}]}, "ground_state": {"method": "r²SCAN", "program": "our DFT code", "energy_above_hull_meV_per_atom": 19, "magnetic_order": "none"}, "notes_on_the_results": {"notes": ["As the Fermi level rises through the gap, the defect's charge goes from +1 to −1. (+1/−1) lies 4.83 eV above the valence-band top and 2.08 eV below the conduction-band bottom. It takes more than one electron at once (negative U), and there the charge 0 lies 1.25 eV higher.", "Counting from the valence-band top, the study from r²SCAN's energies, in HSE06's gap of 5.2 eV, has (+1/−1) at 3.52 eV. That puts (+1/−1) 1.67 eV below HSE06's conduction-band bottom.", "At a charge of +1, it has 1 O at 0.95 Å. At a charge of −1, it has 3 Ca at 2.03 Å, 1 Sr at 2.11 Å and 4 O at 2.30 to 2.41 Å."]}, "run_times": {"this_property": ["Our DFT code, r²SCAN DFPT permittivity and Born charges with their ground state (12 atoms, 60 k-points, further k-points of its own for the field's response): 12 s on 16 vCPUs (AMD EPYC).", "Our DFT code, RPA@r²SCAN dielectric matrix at one q-point with its ground state (12 atoms, 3 k-points, 718 empty bands, 150 eV screening cutoff): 13 s on 16 vCPUs (AMD EPYC).", "Our DFT code, DD-RSH-CAM single point (12 atoms, 36 k-points): 33 s on 16 vCPUs (AMD EPYC).", "Our DFT code, DD-RSH-CAM's screened stand-in single point with band energies (12 atoms, 36 k-points, bands at 1 k-point): 40 s on 16 vCPUs (AMD EPYC).", "Our DFT code, r²SCAN single point (12 atoms, 60 k-points): 9 s on 4 vCPUs (AMD EPYC).", "Our DFT code, HSE06 single point with band energies (12 atoms, 36 k-points, bands at 1 k-point): 34 s on 16 vCPUs (AMD EPYC).", "Our DFT code, r²SCAN single point with band energies (12 atoms, 5×5×5 k-mesh, bands at 4 k-points): 13 s on 4 vCPUs (AMD EPYC).", "Our DFT code, r²SCAN DFPT Γ-point phonons, permittivity and Born charges with their ground state (12 atoms, 60 k-points, further k-points of its own for the field's response): 26 s on 16 vCPUs (AMD EPYC).", "pydefect, finite-size charge corrections, 18 runs: 2 to 4 s each on 4 vCPUs (AMD EPYC), summing to 50 s.", "Its runs, timed or not, include those on the perfect crystal, and the semilocal search for the defect's structures."]}}